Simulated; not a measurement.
{"formula": "KGdS2", "space_group": "R-3m", "property": "lattice thermal conductivity", "of": {"temperature_K": 600}, "method": {"name": "the phonons' Boltzmann equation with three-phonon, four-phonon and isotope scattering but none by spins, and wave-like tunnelling between branches, on forces from r²SCAN+rVV10", "program": "The DFT code, phono3py 4.13 and FourPhonon 1.3, with our own scripts for the force constants", "known_error": "In our test of r²SCAN near 300 K on 44 crystals that are bonded in three dimensions, it lay typically 13% above single crystals' measured values and 50% above polycrystals', and one in ten was off by a factor of 2. None of those was a metal or a magnet, or held hydrogen."}, "notes": ["The conductivity is a mean over directions, for the perfect lattice as it is at 0 K, whether or not that survives to this temperature.", "The force constants were fitted to the forces in 78 randomly displaced supercells, with Born charges found by perturbation theory with PBEsol, on the crystal as relaxed in that.", "The strongest bonds set the cubic forces' share, which says little of a loosely held atom.", "The carriers' medians are weighted by the heat that each mode carries, and that of the free path needn't be the product of the other two. These medians follow whichever modes still carry the heat, so more scattering can raise them.", "The carriers' speed along a direction is only its part that way, and the figures that name no direction are of the mean.", "Branches are counted from the lowest at each wavevector.", "The phonons' mesh has 3,969 wavevectors, and a listed mode's share of the heat is that of all its equivalent wavevectors together. The modes nearest Γ also stand for the longer waves that the mesh misses, so their shares, and those of the lowest frequencies, depend on the mesh.", "Tunnelling between branches is in the conductivity, and is left out of the shares of the heat and of the medians.", "The heat capacity and the diffusivity too are the vibrations' alone.", "Wavevectors q are in the reciprocal axes of the conventional cell.", "The remaining notes are on the crystal's structure and ground state.", "The gap in r²SCAN+rVV10 is typically 20 to 30% too narrow, by our tests.", "r²SCAN+rVV10 can choose the wrong magnetic order, or give one to a crystal that really has none."], "values": {"conductivity_W_per_m_K": 2.3, "conductivity_by_axis_W_per_m_K": {"a": 2.9, "b": 2.9, "c": 1.4}, "isotopically_pure_conductivity_W_per_m_K": 2.4, "conductivity_in_100_nm_grains_W_per_m_K": 1.9, "conductivity_by_axis_within_one_100_nm_grain_W_per_m_K": {"a": 2.4, "b": 2.4, "c": 0.92}, "frequency_below_which_heat_is_carried_in_100_nm_grains_cm-1": {"50%": 71, "90%": 130}, "percent_of_heat_by_the_lowest_three_branches_in_100_nm_grains": 82, "lattice_thermal_diffusivity_mm2_per_s": 1.5, "isochoric_heat_capacity_MJ_per_m3_K": 1.56, "heat_carriers": {"median_free_path_nm": 11, "median_speed_km_per_s": 2.3, "median_lifetime_ps": 5.2, "percent_of_heat_capacity_that_carries_half_the_heat": 2.8}, "heat_carriers_along_the_best_direction": {"median_speed_km_per_s": 1.7, "median_lifetime_ps": 4.9, "percent_of_heat_capacity_that_carries_half_the_heat": 2.1}, "heat_carriers_along_the_worst_direction": {"median_speed_km_per_s": 1.6, "median_lifetime_ps": 13, "percent_of_heat_capacity_that_carries_half_the_heat": 0.29}, "frequency_below_which_heat_is_carried_cm-1": {"50%": 64, "90%": 123}, "percent_of_heat_by_frequency_cm-1": {"0 to 20": 10, "20 to 40": 20, "40 to 60": 17, "60 to 80": 20, "80 to 100": 16, "100 to 120": 7, "120 to 140": 4, "140 to 160": 2, "over 160": 5}, "percent_of_heat_by_branch": {"1": 26, "2": 30, "3": 29, "4": 5, "5": 3, "6": 2, "7 to 12": 4}, "modes_that_carry_the_most_heat": [{"branch": 3, "at": "q = (1/21, 0, 0)", "equivalent_wavevectors": 6, "frequency_cm-1": 22, "speed_km_per_s": 4.9, "lifetime_ps": 25, "percent_of_heat": 2.7}, {"branch": 1, "at": "q = (0, 1/21, 1/3)", "equivalent_wavevectors": 6, "frequency_cm-1": 18, "speed_km_per_s": 2.7, "lifetime_ps": 74, "percent_of_heat": 2.4}, {"branch": 2, "at": "q = (1/21, 0, 1/3)", "equivalent_wavevectors": 6, "frequency_cm-1": 18, "speed_km_per_s": 2.7, "lifetime_ps": 66, "percent_of_heat": 2.1}, {"branch": 3, "at": "q = (0, 0, 1/3)", "equivalent_wavevectors": 2, "frequency_cm-1": 22, "speed_km_per_s": 4.2, "lifetime_ps": 60, "percent_of_heat": 2.0}, {"branch": 1, "at": "q = (1/21, 0, 1/3)", "equivalent_wavevectors": 6, "frequency_cm-1": 16, "speed_km_per_s": 2.3, "lifetime_ps": 68, "percent_of_heat": 1.5}, {"branch": 2, "at": "q = (1/21, 0, 0)", "equivalent_wavevectors": 6, "frequency_cm-1": 13, "speed_km_per_s": 3.0, "lifetime_ps": 37, "percent_of_heat": 1.5}, {"branch": 3, "at": "q = (0, 1/21, 1/3)", "equivalent_wavevectors": 6, "frequency_cm-1": 29, "speed_km_per_s": 4.1, "lifetime_ps": 17, "percent_of_heat": 1.3}, {"branch": 3, "at": "q = (1/21, 1/21, 0)", "equivalent_wavevectors": 6, "frequency_cm-1": 38, "speed_km_per_s": 4.7, "lifetime_ps": 16, "percent_of_heat": 1.2}], "heat_capacity_weighted_anharmonic_linewidth_percent_of_frequency": 3.3, "cubic_forces_at_classical_thermal_displacements_percent_of_harmonic": 28, "four_phonon_percent_of_heat_carrying_phonons_scattering": 13, "tunnelling_percent_of_conductivity": 4}, "structure": {"cell": {"a": 4.07, "c": 21.799}, "sites": [["K", "3a", 0, 0, 0], ["Gd", "3b", 0, 0, 0.5], ["S", "6c", 0, 0, 0.2353]], "relaxed_in": "r²SCAN+rVV10", "starting_structure": "a measured one from the Crystallography Open Database"}, "ground_state": {"method": "r²SCAN+rVV10", "program": "dft", "energy_above_hull_meV_per_atom": 0, "magnetic_order": "antiferromagnetic"}, "notes_on_the_results": {"notes": ["The forces are those of the antiferromagnetic state that was calculated, at 0 K. Its spins then have less symmetry than the crystal, so the fit averages the force constants over their domains, and misses the harmonic forces by 0.9%. Heat that the spins carry is left out, and so is their scattering of phonons. That scattering would lower the lattice's part, above all where the spins are disordered. In our test at 300 K, MnF₂, MnO and MnTe, and NiO and Fe₂O₃ with a U, came out at 0.7 to 1.4 times their measured conductivities, but Cr₂O₃ at 3.4 times.", "The conductivity would be 17% higher without four-phonon scattering, and 1% lower in the relaxation-time approximation.", "Our own correction for the longest sound waves, which phono3py's mesh samples poorly, gives 7% of the conductivity.", "The grains' walls are taken to scatter every phonon. The conductivity in grains includes 0.10 W/(m K) of tunnelling, which was calculated again with the walls' scattering added to the modes' widths. The values by axis within one grain include tunnelling.", "Tunnelling isn't calculated again for the mean values without four-phonon scattering and with one isotope of each element, but is held at 0.10 W/(m K).", "By the fitted force constants, the lowest optical mode at Γ is 104 cm⁻¹, moving the atoms mostly perpendicular to c, with 76% of its kinetic energy on K and 23% on Gd; and the lowest mode of the waves that double the cell, at q = (0, 0, 3/2), is 40 cm⁻¹, moving the atoms mostly perpendicular to c, with 81% of its kinetic energy on Gd and 19% on S. A mode can be low because its atoms are heavy, so these shares needn't show which atom is held most loosely.", "A separate calculation of its harmonic spectrum, by frozen waves, found no imaginary mode at its own wavevectors.", "The remaining notes are on the crystal's structure and ground state.", "An estimate puts this formula's other structure higher. It rests on a stored DFT result in the DFT code's r²SCAN, shifted by a fit to the scale of the DFT code's r²SCAN+rVV10. Only the shift depends on a structure that a learned potential relaxed."]}, "run_times": {"this_property": ["Drawing of randomly displaced supercells: 1 s on 4 vCPUs (AMD EPYC).", "r²SCAN+rVV10 single point, 82 runs (spin-polarised): from 10 s (24 atoms, 2×2×2 k-mesh) to 43 s (40 atoms, 18 k-points) on 16 vCPUs (AMD EPYC), summing to 27 min.", "PBEsol single point, 2 runs (8 atoms, spin-polarised): 8 s (50 k-points) and 17 s (200 k-points) on 4 vCPUs (AMD EPYC).", "PBEsol relaxation (8 atoms, 50 k-points, spin-polarised, 5 steps): 13 s on 4 vCPUs (AMD EPYC).", "PBEsol single point with band energies (8 atoms, 200 k-points, bands at 115 k-points, spin-polarised): 9 s on 16 vCPUs (AMD EPYC).", "PBEsol single point with band energies (8 atoms, 200 k-points, bands at 21 k-points, spin-polarised): 19 s on 4 vCPUs (AMD EPYC).", "PBEsol DFPT permittivity and Born charges with their ground state (8 atoms, 80 k-points, further k-points of its own for the field's response, spin-polarised): 28 s on 16 vCPUs (AMD EPYC).", "phono3py and FourPhonon, phonon Boltzmann transport with three-phonon scattering and randomly sampled four-phonon processes, after a fit of force constants to given forces (4 atoms, 3,969 three-phonon q-points): 3.1 min on 16 vCPUs (AMD EPYC).", "Together these used 8.4 vCPU-hours."]}}